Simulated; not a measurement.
{"formula": "BaCoGa2", "space_group": "Cmcm", "property": "electric field gradients and quadrupole couplings", "method": {"name": "r²SCAN", "program": "dft", "known_error": "In our tests on 74 crystals, none a known magnet or with a U, 83 quadrupole couplings lay typically 10% from the measured ones, but small ones can be far off, and in four salts with nearly degenerate d orbitals Fe's Mössbauer splittings were mostly 1.6 to 3 times too large."}, "notes": ["The gradients are for atoms at rest. Vzz is the tensor's principal value of largest size. A coupling is the size of eQVzz/h, for the isotope's tabulated quadrupole moment Q (Stone, IAEA, INDC(NDS)-0833, 2021).", "The gradients are those of the magnetic state, whose order, uneven filling of the orbitals or slight distortion can give a site a gradient or an asymmetry that the structure's symmetry forbids. Where it makes a site's atoms differ, the largest is given. An NQR line leaves out the hyperfine field of that order, which would split it.", "The remaining notes are on the crystal's structure and ground state.", "r²SCAN puts the magnetic metals Cr, Fe and Co too low in energy beside many of their compounds, so one that has been made can seem unstable, most of all where that element is among its competing phases."], "caution": "Some of these results are doubtful; see the notes after them.", "structure": {"cell": {"a": 4.071, "b": 12.274, "c": 7.264}, "sites": [["Ba", "4c", 0, 0.0441, 0.25], ["Co", "4c", 0, 0.7659, 0.25], ["Ga", "8f", 0, 0.3144, 0.0649]], "relaxed_in": "r²SCAN", "starting_structure": "a calculated one from the Alexandria database"}, "values": {"sites": {"Ba": {"Vzz_1e21_V_per_m2": 13.5, "asymmetry": 0.92, "isotope": "137Ba", "quadrupole_coupling_size_MHz": 77.0, "highest_NQR_line_MHz": 43.6}, "Co": {"Vzz_1e21_V_per_m2": 2.44, "asymmetry": 0.69, "isotope": "59Co", "quadrupole_coupling_size_MHz": 24.7, "highest_NQR_line_MHz": 5.04}, "Ga": {"Vzz_1e21_V_per_m2": 6.39, "asymmetry": 0.5, "Vzz_axis": "at 56° to its shortest bond (to Co)", "isotope": "69Ga", "quadrupole_coupling_size_MHz": 26.4, "highest_NQR_line_MHz": 13.8}}}, "ground_state": {"method": "r²SCAN", "program": "dft", "energy_above_hull_meV_per_atom": 159, "magnetic_order": "antiferromagnetic"}, "notes_on_the_results": {"notes": ["By Löwdin's projections, Ga's p orbital along the axis of Vzz holds 0.71 electrons, and the two across it 0.80 each on average. These counts move charge from anions to cations, so they compare only between sites with like neighbours, and to about 0.03 electron. In our tests an imbalance of under 0.2 electron followed the gradient poorly.", "At Ba and Co, a coarser mesh of k-points may change the gradient by up to a quarter, or by 0.04 × 10²¹ V/m² where it is small.", "Where the asymmetry is near 1, Vzz's sign and axis say little.", "The remaining notes are on the crystal's structure and ground state.", "Only some starts reach its moments, and DFT often gives such a metal moments that the real one lacks, so this one's may not be real."]}, "run_times": {"this_property": ["r²SCAN single point with electric field gradients, with its SCF unconverged, 2 runs (8 atoms, 2,240 k-points, spin-polarised): 6.8 to 19 min each on 16 vCPUs (AMD EPYC).", "r²SCAN single point with electric field gradients (8 atoms, 2,240 k-points, spin-polarised): 6.8 min on 32 vCPUs (Intel Xeon).", "r²SCAN single point with electric field gradients (8 atoms, 1,120 k-points, spin-polarised): 4.5 min on 16 vCPUs (AMD EPYC).", "r²SCAN single point (8 atoms, 480 k-points, spin-polarised): 4.6 min on 16 vCPUs (Intel Xeon).", "Together these used 13 vCPU-hours."]}}